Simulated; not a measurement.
{"formula": "C13H10ClNO", "space_group": "P-1", "property": "electric field gradients and quadrupole couplings", "method": {"name": "r²SCAN+rVV10", "program": "dft", "known_error": "In our tests on 74 crystals, 83 quadrupole couplings of various elements lay typically 10% from the measured ones, and within 25% four times in five, though small ones can be far off."}, "notes": ["The gradients are for atoms at rest. Vzz is the tensor's principal value of largest size. A coupling is the size of eQVzz/h, for the isotope's tabulated quadrupole moment Q (Stone, IAEA, INDC(NDS)-0833, 2021). A site's number counts its element's sites in the structure's order.", "Our tests had no ²H, and no ¹⁴N in a molecule. Where water or a CH₃, NH₃ or NH₄ group turns, a measured coupling is an average, and can be far smaller.", "The remaining notes are on the crystal's structure and ground state.", "In a crystal of molecules, the gap in r²SCAN+rVV10 was typically 35 to 45% narrower than by G₀W₀ in our tests."], "values": {"sites": {"C1": {"Vzz_1e21_V_per_m2": 2.78, "asymmetry": 0.12}, "C2": {"Vzz_1e21_V_per_m2": 2.48, "asymmetry": 0.26}, "C3": {"Vzz_1e21_V_per_m2": 3.12, "asymmetry": 0.07}, "C4": {"Vzz_1e21_V_per_m2": -3.09, "asymmetry": 0.06}, "C5": {"Vzz_1e21_V_per_m2": 3.03, "asymmetry": 0.04}, "C6": {"Vzz_1e21_V_per_m2": 2.69, "asymmetry": 0.26}, "C7": {"Vzz_1e21_V_per_m2": 3.05, "asymmetry": 0.11}, "C8": {"Vzz_1e21_V_per_m2": 2.65, "asymmetry": 0.3}, "C9": {"Vzz_1e21_V_per_m2": 2.51, "asymmetry": 0.26}, "C10": {"Vzz_1e21_V_per_m2": 3.4, "asymmetry": 0.13}, "C11": {"Vzz_1e21_V_per_m2": 2.15, "asymmetry": 0.56}, "C12": {"Vzz_1e21_V_per_m2": -3.72, "asymmetry": 0.57}, "C13": {"Vzz_1e21_V_per_m2": 3.19, "asymmetry": 0.62}, "H1": {"Vzz_1e21_V_per_m2": 2.89, "asymmetry": 0.06, "isotope": "2H", "quadrupole_coupling_size_MHz": 0.2, "highest_NQR_line_MHz": 0.153}, "H2": {"Vzz_1e21_V_per_m2": 3.34, "asymmetry": 0.19, "isotope": "2H", "quadrupole_coupling_size_MHz": 0.231, "highest_NQR_line_MHz": 0.184}, "H3": {"Vzz_1e21_V_per_m2": 2.82, "asymmetry": 0.08, "isotope": "2H", "quadrupole_coupling_size_MHz": 0.195, "highest_NQR_line_MHz": 0.15}, "H4": {"Vzz_1e21_V_per_m2": 2.83, "asymmetry": 0.06, "isotope": "2H", "quadrupole_coupling_size_MHz": 0.196, "highest_NQR_line_MHz": 0.15}, "H5": {"Vzz_1e21_V_per_m2": 2.82, "asymmetry": 0.08, "isotope": "2H", "quadrupole_coupling_size_MHz": 0.195, "highest_NQR_line_MHz": 0.15}, "H6": {"Vzz_1e21_V_per_m2": 2.88, "asymmetry": 0.06, "isotope": "2H", "quadrupole_coupling_size_MHz": 0.199, "highest_NQR_line_MHz": 0.153}, "H7": {"Vzz_1e21_V_per_m2": 2.82, "asymmetry": 0.04, "isotope": "2H", "quadrupole_coupling_size_MHz": 0.195, "highest_NQR_line_MHz": 0.149}, "H8": {"Vzz_1e21_V_per_m2": 2.88, "asymmetry": 0.05, "isotope": "2H", "quadrupole_coupling_size_MHz": 0.199, "highest_NQR_line_MHz": 0.152}, "H9": {"Vzz_1e21_V_per_m2": 2.86, "asymmetry": 0.05, "isotope": "2H", "quadrupole_coupling_size_MHz": 0.198, "highest_NQR_line_MHz": 0.151}, "H10": {"Vzz_1e21_V_per_m2": 2.9, "asymmetry": 0.06, "isotope": "2H", "quadrupole_coupling_size_MHz": 0.2, "highest_NQR_line_MHz": 0.153}, "O": {"Vzz_1e21_V_per_m2": -15.3, "asymmetry": 0.26, "isotope": "17O", "quadrupole_coupling_size_MHz": 9.45, "highest_NQR_line_MHz": 2.8}, "N": {"Vzz_1e21_V_per_m2": -7.3, "asymmetry": 0.24, "isotope": "14N", "quadrupole_coupling_size_MHz": 3.61, "highest_NQR_line_MHz": 2.92}, "Cl": {"Vzz_1e21_V_per_m2": 34.6, "asymmetry": 0.14, "Vzz_axis": "along c (towards a neighbouring C)", "isotope": "35Cl", "quadrupole_coupling_size_MHz": 68.3, "highest_NQR_line_MHz": 34.3}}}, "structure": {"cell": {"a": 5.384, "b": 7.337, "c": 13.601, "alpha": 106.96, "beta": 100.92, "gamma": 90.04}, "sites": [["C", "2i", 0.016, 0.2269, 0.1478], ["C", "2i", 0.078, 0.6775, 0.6785], ["C", "2i", 0.1426, 0.6894, 0.784], ["C", "2i", 0.1484, 0.2516, 0.3604], ["C", "2i", 0.2068, 0.1756, 0.6618], ["C", "2i", 0.2095, 0.1722, 0.7634], ["C", "2i", 0.2413, 0.157, 0.187], ["C", "2i", 0.3098, 0.1692, 0.2926], ["C", "2i", 0.3732, 0.6643, 0.1803], ["C", "2i", 0.377, 0.6641, 0.2825], ["C", "2i", 0.4137, 0.257, 0.638], ["C", "2i", 0.4189, 0.2534, 0.8413], ["C", "2i", 0.4253, 0.2592, 0.5298], ["H", "2i", 0.0362, 0.7848, 0.9349], ["H", "2i", 0.0408, 0.2772, 0.5002], ["H", "2i", 0.0428, 0.1108, 0.6014], ["H", "2i", 0.0523, 0.106, 0.782], ["H", "2i", 0.2052, 0.618, 0.626], ["H", "2i", 0.2118, 0.6012, 0.1183], ["H", "2i", 0.2176, 0.6004, 0.3012], ["H", "2i", 0.3184, 0.633, 0.8125], ["H", "2i", 0.3658, 0.0898, 0.1347], ["H", "2i", 0.4836, 0.1124, 0.3219], ["O", "2i", 0.3709, 0.737, 0.4985], ["N", "2i", 0.1956, 0.2578, 0.4665], ["Cl", "2i", 0.419, 0.249, 0.9682]], "relaxed_in": "r²SCAN+rVV10", "starting_structure": "a measured one from the Crystallography Open Database"}, "ground_state": {"method": "r²SCAN+rVV10", "program": "dft", "energy_above_hull_meV_per_atom": 224, "magnetic_order": "none"}, "notes_on_the_results": {"notes": ["By Löwdin's projections, Cl's p orbital along the axis of Vzz holds 1.28 electrons, and the two across it 1.93 each on average. These counts move charge from anions to cations, so they compare only between sites with like neighbours, and to about 0.03 electron. In our tests such counts followed large changes of a gradient, but not always those of about 10%.", "The remaining notes are on the crystal's structure and ground state.", "Its volume ends 8% smaller than in the measured structure from which it began. The calculation leaves out thermal and zero-point expansion."]}, "run_times": {"this_property": ["r²SCAN+rVV10 single point with electric field gradients (52 atoms, 96 k-points): 29 s on 16 vCPUs (AMD EPYC).", "r²SCAN+rVV10 single point (52 atoms, 96 k-points): 36 s on 16 vCPUs (AMD EPYC).", "Together these used 17 vCPU-minutes."]}}